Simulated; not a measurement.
{"formula": "ZrPd5Zn4", "space_group": "P4/mmm", "property": "relaxed structure and formation energy", "method": {"name": "r²SCAN", "program": "dft", "known_error": "On alloys and other crystals with few anions or none in our tests, it missed measured formation enthalpies by 0.05 eV per atom and volumes by 1.5% on average. Its competing phases and elements may have used any of our builds. Put on one zero, their energies agreed within 0.13 meV per atom in nine of ten, but about one magnetic run in fifty ended in another state."}, "notes": ["A learned potential took the relaxation's first steps, and DFT finished it. No distortion of lower symmetry was looked for, except any that an order of spins or orbitals brings, so the crystal may be unstable against one.", "The hull is built from a list of measured and predicted phases of these elements, in the same method. Most of those were relaxed by a learned potential and then loosely by DFT, which in a few left the potential's cell as it was.", "In our tests the cohesive energies of 22 transition metals missed by 0.4 eV per atom on average, and a compound carries its elements' errors in proportion.", "The states at the Fermi level are averaged over about 0.1 eV.", "A label such as Pd1 counts that element's sites, in the structure's order.", "The formation energy is relative to ω-Zr (lower in r²SCAN than its usual form), fcc Pd (ferromagnetic in r²SCAN, unlike the real metal; the moments lower that metal by about 10 meV per Pd atom) and hcp Zn.", "Our list of phases has no other structure of this formula, so none was compared."], "caution": "Some of these results are doubtful; see the notes after them.", "structure": {"cell": {"a": 3.033, "c": 16.045}, "sites": [["Zr", "1a", 0, 0, 0], ["Pd", "1d", 0.5, 0.5, 0.5], ["Pd", "2h", 0.5, 0.5, 0.1225], ["Pd", "2h", 0.5, 0.5, 0.3124], ["Zn", "2g", 0, 0, 0.2167], ["Zn", "2g", 0, 0, 0.4059]], "relaxed_in": "r²SCAN", "before_relaxation": {"source": "a calculated one from the Alexandria database", "space_group": "P4/mmm", "cell": {"a": 3.077, "c": 16.114}, "sites": [["Zr", "1a", 0, 0, 0], ["Pd", "1d", 0.5, 0.5, 0.5], ["Pd", "2h", 0.5, 0.5, 0.1211], ["Pd", "2h", 0.5, 0.5, 0.3119], ["Zn", "2g", 0, 0, 0.2158], ["Zn", "2g", 0, 0, 0.4058]]}}, "values": {"formation_energy_eV_per_atom": -0.602, "energy_above_hull_meV_per_atom": 35, "cohesive_energy_eV_per_atom": 3.81, "band_gap_eV": 0.0, "states_at_fermi_level_per_eV_per_atom": 0.37, "unenhanced_sommerfeld_coefficient_mJ_per_K2_per_mol_of_atoms": 0.88, "density_g_per_cm3": 9.96, "volume_Å3_per_atom": 14.76, "magnetic_order": "antiferromagnetic", "kind_of_order_is_decided_in_this_method": false, "net_moment_μB_per_formula_unit": 0.0, "dimensions_of_bonding": 3, "is_polar": false, "nearest_neighbours_Å": {"Pd–Zn": 2.62, "Zr–Pd": 2.91}, "neighbours": {"Zr": "8 Pd at 2.91 Å and 4 Zr at 3.03 Å", "Pd1": "8 Zn at 2.62 Å and 6 Pd (2 at 3.01 and 4 at 3.03 Å)", "Pd2": "4 Zn at 2.62 Å, 4 Zr at 2.91 Å and 5 Pd (4 at 3.03 and 1 at 3.05 Å)", "Pd3": "8 Zn (4 at 2.62 and 4 at 2.64 Å) and 6 Pd (1 at 3.01, 4 at 3.03 and 1 at 3.05 Å)", "Zn1": "8 Pd (4 at 2.62 and 4 at 2.64 Å) and 5 Zn (4 at 3.03 and 1 at 3.04 Å)", "Zn2": "8 Pd at 2.62 Å and 6 Zn (1 at 3.02, 4 at 3.03 and 1 at 3.04 Å)"}, "shortest_distances_of_other_pairs_Å": {"Zr–Zn": 3.48}, "lowest_mixture_of_other_formulas": [{"formula": "PdZn", "space_group": "P4/mmm", "share_of_atoms": 0.6, "formation_energy_eV_per_atom": -0.596, "structure_is_from": "the Materials Project"}, {"formula": "ZrPd2Zn", "space_group": "Pmmn", "share_of_atoms": 0.4, "formation_energy_eV_per_atom": -0.7, "structure_is_from": "OQMD"}], "energy_above_that_mixture_meV_per_atom": 35}, "notes_on_the_results": {"notes": ["The magnetic order is undecided, since the lowest states are too close to rank with confidence. DFT often gives a metal weak moments that the real one lacks, so this one's may not be real."]}, "run_times": {"relaxation_and_ground_state": ["The learned potential PET-MAD, first guess at the structure, which DFT may not use (10 atoms): 11 s on 4 vCPUs (AMD EPYC).", "r²SCAN single point, 7 runs (10 atoms): from 9 s (256 k-points, light settings) to 45 s (576 k-points, spin-polarised) on 4 vCPUs (AMD EPYC), summing to 2.9 min.", "r²SCAN single point, 6 runs (20 atoms, spin-polarised): from 11 s (128 k-points, light settings) to 40 s (288 k-points) on 16 vCPUs (AMD EPYC), summing to 2.0 min.", "r²SCAN relaxation (10 atoms, 288 k-points, 5 steps): 8 s on 16 vCPUs (AMD EPYC).", "r²SCAN single point with band energies (20 atoms, 288 k-points, bands at 119 k-points, spin-polarised): 66 s on 16 vCPUs (AMD EPYC).", "Together these used 64 vCPU-minutes."]}}